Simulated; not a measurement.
{"material": "K(110) on YF₃(111) (β-YF₃ structure)", "family": "metal films on ceramics with which they would react", "design": {"metal": "K(110)", "substrate": "YF3(111)"}, "interface": "K(110) on YF₃(111) (β-YF₃ structure)", "metal_structure": "bcc", "model": "A clean film on a clean face, at 0 K. It is strained to a common cell with at least six of its atoms to a layer, and never to a smaller one or a multiple of that, even where the two lattices match, so it usually meets the face at many different sites. The work of adhesion is the work to part them, or twice the metal's surface energy if that is less. The contact angle follows from it by the Young–Dupré equation.", "method": "r²SCAN+rVV10 with PAW at 450 eV, in the DFT code. The learned potential PET-MAD searched for the face's reconstruction and the film's placing, and DFT relaxed the lowest that it found, with the ceramic's lower half held and the film's outer layers rigid. There is no dipole correction. Each material's crystal and surface energy, and an insulator's band edges, were calculated once beforehand, and aren't among this design's timed runs.", "check_against_measurements": {"summary": "This method failed its check. On 45 pairs that would react, changes in the work of adhesion were 1.3 J/m² from those of liquid drops, mostly read at second hand, where 0.45 was allowed and predicting none gives 0.94. Under half of the large changes had the right sign. The drops' works were divided by 0.78, for temperature. A real drop lies on the products of its reaction, while this film lies on the unreacted crystal. The angle was not scored, and the height and any barrier are unchecked.", "properties": {}}, "caution": "Some of these results are doubtful; see the notes after them.", "work_of_adhesion_J_per_m2": 0.26, "work_to_part_J_per_m2": 0.42, "work_to_part_before_sides_relax_J_per_m2": 0.57, "work_to_part_by_PET_MAD_J_per_m2": 0.57, "given_back_as_sides_relax_J_per_m2": {"film": 0.05, "ceramic": 0.1}, "contact_angle_degrees": 0, "metal_surface_energy_J_per_m2": 0.13, "ceramic_surface_energy_mean_of_both_faces_J_per_m2": 0.97, "first_layer_above_highest_ceramic_atom_angstrom": 1.71, "first_layer_to_nearest_ceramic_atom": {"K–F": {"least_angstrom": 2.48, "mean_angstrom": 2.64, "film_atoms": 6, "film_atoms_near_the_least": 6, "near_means_within_angstrom": 0.35}, "K–Y": {"least_angstrom": 3.88, "mean_angstrom": 3.97, "film_atoms": 6, "film_atoms_near_the_least": 6, "near_means_within_angstrom": 0.35}}, "in_the_top_angstrom_of_a_cell_of_the_bare_face": "4 F", "area_angstrom2": 119.0, "film_principal_strains": [0.0311, -0.0318], "angle_as_laid_between_film_shortest_in_plane_bond_and_face_shortest_repeat_degrees": 55.8, "k_mesh": [3, 2, 1], "electron_barrier_with_HSE06_edges_eV": 2.42, "ceramic_HSE06_gap_on_its_mesh_eV": 10.32, "barrier_range_over_the_middle_atoms_eV": 0.64, "barrier_definition": "The bulk's HSE06 conduction edge, lined up on the electrostatic potential at the slab's middle atoms, less the slab's r²SCAN+rVV10 Fermi level. The range is the span of those atoms' line-ups. That span is between single sites of a thin, relaxed slab, and isn't the mean's error. In 173 test designs the innermost atoms alone moved the mean by at most about 0.25 eV.", "bulk_HSE06_and_r2SCAN_edges_seconds_on_16_CPUs": 31, "crystals": ["YF₃ is indexed in Pnma, with a = 6.364 Å, b = 6.838 Å, c = 4.347 Å, as DFT relaxed it. It started from the Crystallography Open Database's entry 4124705, which PET-MAD relaxed first."], "structure_relaxed_by_PET_MAD": {"cell_angstrom": [[-5.256, 7.723, 0.0], [-10.159, -7.723, 0.0], [0.0, 0.0, 33.763]], "elements": ["F", "F", "F", "F", "F", "F", "F", "F", "Y", "Y", "F", "F", "F", "F", "Y", "Y", "Y", "Y", "F", "F", "F", "F", "Y", "Y", "F", "F", "F", "F", "F", "F", "F", "F", "F", "F", "F", "F", "F", "F", "F", "F", "Y", "Y", "F", "F", "F", "F", "Y", "Y", "Y", "Y", "F", "F", "F", "F", "Y", "Y", "F", "F", "F", "F", "F", "F", "F", "F", "F", "F", "F", "F", "F", "F", "F", "F", "Y", "Y", "F", "F", "F", "F", "Y", "Y", "Y", "Y", "F", "F", "F", "F", "Y", "Y", "F", "F", "F", "F", "F", "F", "F", "F", "K", "K", "K", "K", "K", "K", "K", "K", "K", "K", "K", "K", "K", "K", "K", "K", "K", "K", "K", "K", "K", "K", "K", "K"], "positions_angstrom": [[-11.146, -0.928, 5.5], [-3.438, -0.928, 5.5], [-6.653, 1.328, 5.818], [-9.105, -6.395, 5.818], [-11.129, -4.061, 6.091], [-8.677, 3.662, 6.091], [-13.343, -2.385, 6.112], [-5.636, -2.385, 6.112], [-13.104, -0.273, 6.529], [-5.397, -0.273, 6.529], [-5.092, 3.462, 6.693], [-7.544, -4.262, 6.693], [-3.566, 1.261, 6.56], [-11.274, 1.261, 6.56], [-9.705, -0.399, 7.004], [-1.998, -0.399, 7.004], [-2.931, 3.373, 7.166], [-10.638, 3.373, 7.166], [-1.232, 1.601, 7.388], [-8.939, 1.601, 7.388], [-5.026, 6.955, 7.369], [-7.478, -0.768, 7.369], [-9.539, -4.764, 7.475], [-7.087, 2.959, 7.475], [-9.298, -2.45, 7.773], [-6.847, 5.274, 7.773], [-11.646, -0.984, 8.098], [-3.938, -0.984, 8.098], [-5.696, 1.221, 8.188], [-13.403, 1.221, 8.188], [-11.407, -3.741, 8.595], [-8.955, 3.982, 8.595], [-3.597, 4.926, 8.676], [-6.049, -2.798, 8.676], [-9.341, -0.24, 9.17], [-1.634, -0.24, 9.17], [-3.288, 2.166, 9.217], [-10.995, 2.166, 9.217], [-5.745, 3.548, 9.325], [-8.196, -4.175, 9.325], [-5.464, 5.787, 9.659], [-7.916, -1.936, 9.659], [-10.079, -5.864, 9.786], [-7.628, 1.859, 9.786], [-13.772, -0.612, 9.885], [-6.065, -0.612, 9.885], [-12.077, -2.146, 10.058], [-4.37, -2.146, 10.058], [-5.421, 1.572, 10.35], [-13.139, 1.561, 10.327], [-11.426, 0.003, 10.683], [-3.723, 0.018, 10.651], [-9.87, -2.479, 10.743], [-7.43, 5.252, 10.746], [-1.873, 1.388, 10.735], [-9.564, 1.417, 10.744], [-11.801, -4.112, 11.188], [-9.368, 3.596, 11.211], [-3.956, 5.0, 11.307], [-6.499, -2.748, 11.317], [-8.198, -0.343, 11.318], [-5.774, 7.359, 11.322], [-3.703, 2.208, 11.844], [-11.464, 2.106, 11.965], [-6.024, 3.18, 11.909], [-8.479, -4.55, 11.897], [-11.633, -1.805, 12.515], [-4.102, -1.843, 12.359], [-5.82, 0.406, 12.433], [-13.638, 0.421, 12.318], [-10.664, -5.842, 12.692], [-8.137, 1.925, 12.708], [-10.33, -3.617, 12.84], [-7.884, 4.191, 12.942], [-2.281, 0.16, 13.235], [-9.923, 0.285, 13.251], [-8.576, -2.166, 13.191], [-6.021, 5.491, 13.091], [-4.298, 3.828, 13.265], [-6.788, -3.863, 13.284], [-7.753, -0.144, 13.438], [-5.338, 7.524, 13.466], [-13.905, -1.798, 14.066], [-6.212, -1.805, 14.063], [-12.259, -3.919, 13.988], [-9.885, 3.687, 13.917], [-12.03, -0.006, 13.803], [-4.307, -0.289, 13.954], [-4.13, 1.879, 14.444], [-11.816, 2.052, 14.624], [-6.3, 3.512, 14.496], [-8.851, -4.212, 14.455], [-11.18, -0.942, 15.473], [-3.07, -1.974, 14.715], [-6.381, 0.405, 15.1], [-14.012, 0.532, 14.924], [-9.865, 2.48, 16.386], [-12.184, 6.226, 17.172], [-14.406, 2.272, 16.778], [-17.477, -1.565, 17.132], [-12.732, -2.493, 16.644], [-20.883, 2.253, 16.718], [-7.483, 2.528, 20.618], [-9.946, 6.486, 20.917], [-12.196, 2.526, 20.654], [-14.768, -1.291, 20.729], [-15.159, 6.112, 20.57], [-17.65, 2.346, 20.397], [-9.805, 2.249, 24.514], [-12.432, 6.111, 24.514], [-14.943, 2.249, 24.514], [-17.453, -1.612, 24.514], [-12.315, -1.612, 24.514], [-20.081, 2.249, 24.514], [-7.236, 2.249, 28.263], [-9.863, 6.111, 28.263], [-12.374, 2.249, 28.263], [-14.884, -1.612, 28.263], [-15.002, 6.111, 28.263], [-17.512, 2.249, 28.263]]}, "structure_relaxed_by_DFT": {"cell_angstrom": [[-5.256, 7.723, 0.0], [-10.159, -7.723, 0.0], [0.0, 0.0, 33.763]], "elements": ["F", "F", "F", "F", "F", "F", "F", "F", "Y", "Y", "F", "F", "F", "F", "Y", "Y", "Y", "Y", "F", "F", "F", "F", "Y", "Y", "F", "F", "F", "F", "F", "F", "F", "F", "F", "F", "F", "F", "F", "F", "F", "F", "Y", "Y", "F", "F", "F", "F", "Y", "Y", "Y", "Y", "F", "F", "F", "F", "Y", "Y", "F", "F", "F", "F", "F", "F", "F", "F", "F", "F", "F", "F", "F", "F", "F", "F", "Y", "Y", "F", "F", "F", "F", "Y", "Y", "Y", "Y", "F", "F", "F", "F", "Y", "Y", "F", "F", "F", "F", "F", "F", "F", "F", "K", "K", "K", "K", "K", "K", "K", "K", "K", "K", "K", "K", "K", "K", "K", "K", "K", "K", "K", "K", "K", "K", "K", "K"], "positions_angstrom": [[-11.146, -0.928, 5.5], [-3.438, -0.928, 5.5], [-6.653, 1.328, 5.818], [-9.105, -6.395, 5.818], [-11.129, -4.061, 6.091], [-8.677, 3.662, 6.091], [-13.343, -2.385, 6.112], [-5.636, -2.385, 6.112], [-13.104, -0.273, 6.529], [-5.397, -0.273, 6.529], [-5.092, 3.462, 6.693], [-7.544, -4.262, 6.693], [-3.566, 1.261, 6.56], [-11.274, 1.261, 6.56], [-9.705, -0.399, 7.004], [-1.998, -0.399, 7.004], [-2.931, 3.373, 7.166], [-10.638, 3.373, 7.166], [-1.232, 1.601, 7.388], [-8.939, 1.601, 7.388], [-5.026, 6.955, 7.369], [-7.478, -0.768, 7.369], [-9.539, -4.764, 7.475], [-7.087, 2.959, 7.475], [-9.298, -2.45, 7.773], [-6.847, 5.274, 7.773], [-11.646, -0.984, 8.098], [-3.938, -0.984, 8.098], [-5.696, 1.221, 8.188], [-13.403, 1.221, 8.188], [-11.407, -3.741, 8.595], [-8.955, 3.982, 8.595], [-3.597, 4.926, 8.676], [-6.049, -2.798, 8.676], [-9.341, -0.24, 9.17], [-1.634, -0.24, 9.17], [-3.288, 2.166, 9.217], [-10.995, 2.166, 9.217], [-5.745, 3.548, 9.325], [-8.196, -4.175, 9.325], [-5.464, 5.787, 9.659], [-7.916, -1.936, 9.659], [-10.079, -5.864, 9.786], [-7.628, 1.859, 9.786], [-13.772, -0.612, 9.885], [-6.065, -0.612, 9.885], [-12.077, -2.146, 10.058], [-4.37, -2.146, 10.058], [-5.447, 1.564, 10.39], [-13.15, 1.569, 10.381], [-11.454, 0.035, 10.572], [-3.75, 0.029, 10.578], [-9.88, -2.426, 10.643], [-7.432, 5.298, 10.646], [-1.88, 1.363, 10.828], [-9.586, 1.369, 10.828], [-11.753, -4.135, 11.153], [-9.303, 3.589, 11.153], [-4.029, 4.949, 11.235], [-6.498, -2.774, 11.25], [-8.159, -0.35, 11.314], [-5.708, 7.371, 11.313], [-3.756, 2.259, 11.766], [-11.471, 2.25, 11.795], [-6.11, 3.188, 11.873], [-8.564, -4.527, 11.87], [-11.787, -1.827, 12.274], [-4.093, -1.84, 12.286], [-5.825, 0.464, 12.421], [-13.531, 0.471, 12.365], [-10.66, -5.845, 12.704], [-8.193, 1.888, 12.705], [-10.415, -3.557, 12.95], [-7.946, 4.175, 12.958], [-2.354, 0.194, 12.951], [-10.056, 0.222, 12.929], [-8.581, -2.191, 13.101], [-6.088, 5.521, 13.055], [-4.395, 3.836, 13.244], [-6.873, -3.892, 13.267], [-7.814, -0.159, 13.535], [-5.363, 7.552, 13.533], [-13.889, -1.793, 13.878], [-6.219, -1.817, 13.896], [-12.412, -4.034, 13.826], [-9.956, 3.664, 13.817], [-12.017, -0.242, 13.883], [-4.303, -0.286, 13.931], [-4.217, 1.892, 14.329], [-11.834, 1.92, 14.428], [-6.371, 3.494, 14.438], [-8.856, -4.277, 14.415], [-10.942, -2.022, 14.618], [-3.115, -2.033, 14.622], [-6.239, 0.316, 15.061], [-13.922, 0.423, 14.917], [-10.0, 2.474, 16.316], [-12.487, 6.5, 17.221], [-14.198, 2.112, 16.718], [-17.54, -1.636, 17.054], [-12.148, -2.963, 16.687], [-20.916, 2.251, 16.621], [-7.346, 2.445, 20.677], [-9.923, 6.263, 20.748], [-12.399, 2.564, 20.648], [-14.747, -1.568, 20.525], [-15.217, 6.321, 20.581], [-17.532, 2.202, 20.45], [-9.856, 2.254, 24.392], [-12.483, 6.116, 24.392], [-14.994, 2.254, 24.392], [-17.504, -1.607, 24.392], [-12.366, -1.607, 24.392], [-20.132, 2.254, 24.392], [-7.286, 2.254, 28.141], [-9.914, 6.116, 28.141], [-12.425, 2.254, 28.141], [-14.935, -1.607, 28.141], [-15.052, 6.116, 28.141], [-17.563, 2.254, 28.141]]}, "work_of_adhesion_is_capped": "The calculated work to part is larger than the metal's own work of cohesion, so the work of adhesion is the latter. The work to part is the interface's, and a margin of under about 0.1 J/m² doesn't settle which would break first.", "notes_on_the_results": {"warnings": ["The first layer's atoms have moved sideways against one another by 0.7 Å in rms, so that layer has turned or rearranged under the rest of the film, and the results are for that structure. In PET-MAD this placing takes 0.57 J/m² to part, against a median of 0.57 for all 16.", "By PET-MAD's energies of known phases, these two would react, by 0.04 eV an atom. This is their contact before any new phase has grown."]}, "run_times": ["search of a film's placings with PET-MAD (120 atoms): 102 s on 16 vCPUs (Intel Xeon).", "r²SCAN+rVV10 relaxation of a slab, 5 runs (24 to 120 atoms): 33 to 1,611 s each on 16 vCPUs (AMD EPYC, Intel Xeon).", "r²SCAN+rVV10 levels of a slab (120 atoms): 100 s on 16 vCPUs (Intel Xeon)."]}